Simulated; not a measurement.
{"formula": "Gd2YMg3AuGa2", "space_group": "Amm2", "property": "electric field gradients and quadrupole couplings", "method": {"name": "r²SCAN", "program": "dft", "known_error": "These runs use the DFT code's usual PAW data, as the ground state did."}, "notes": ["The gradients are for atoms at rest. Vzz is the tensor's principal value of largest size. A coupling is the size of eQVzz/h, for the isotope's tabulated quadrupole moment Q (Stone, IAEA, INDC(NDS)-0833, 2021). A site's number counts its element's sites in the structure's order.", "Spin–orbit coupling is left out, which can move the gradients at and beside Gd and Au. In our tests it moved some heavy elements' by next to nothing, and Bi's in Bi₂Se₃ by over half.", "The gradient at Gd is less sure than the known error says: in our tests on three metals, Gd's was 0.4 to 1.6 times the measured one.", "The gradients are those of the magnetic state, whose order, uneven filling of the orbitals or slight distortion can give a site a gradient or an asymmetry that the structure's symmetry forbids. Where it makes a site's atoms differ, the largest is given. An NQR line leaves out the hyperfine field of that order, which would split it.", "The remaining notes are on the crystal's structure and ground state.", "r²SCAN can choose the wrong magnetic order in a metal."], "caution": "Some of these results are doubtful; see the notes after them.", "structure": {"cell": {"a": 4.372, "b": 12.725, "c": 7.379}, "sites": [["Gd", "4d", 0, 0.2092, 0], ["Y", "2a", 0, 0, 0.3742], ["Mg", "2b", 0.5, 0, 0.0334], ["Mg", "4e", 0.5, 0.1213, 0.6691], ["Au", "2a", 0, 0, 0.7882], ["Ga", "4e", 0.5, 0.1657, 0.2913]], "relaxed_in": "r²SCAN", "starting_structure": "a calculated one from the Open Quantum Materials Database"}, "values": {"sites": {"Gd": {"Vzz_1e21_V_per_m2": -8.9, "asymmetry": 0.83, "isotope": "155Gd", "quadrupole_coupling_size_MHz": 273, "highest_NQR_line_MHz": 152}, "Y": {"Vzz_1e21_V_per_m2": -4.65, "asymmetry": 0.57}, "Mg1": {"Vzz_1e21_V_per_m2": 0.22, "asymmetry": 0.32, "isotope": "25Mg", "quadrupole_coupling_size_MHz": 1.06, "highest_NQR_line_MHz": 0.311}, "Mg2": {"Vzz_1e21_V_per_m2": 0.2, "asymmetry": 0.19, "isotope": "25Mg", "quadrupole_coupling_size_MHz": 0.97, "highest_NQR_line_MHz": 0.289}, "Au": {"Vzz_1e21_V_per_m2": 4.61, "asymmetry": 0.16, "Vzz_axis": "along a", "isotope": "197Au", "quadrupole_coupling_size_MHz": 60.9, "highest_NQR_line_MHz": 30.6}, "Ga": {"Vzz_1e21_V_per_m2": -4.35, "asymmetry": 0.2, "isotope": "69Ga", "quadrupole_coupling_size_MHz": 18.0, "highest_NQR_line_MHz": 9.06}}}, "ground_state": {"method": "r²SCAN", "program": "dft", "energy_above_hull_meV_per_atom": 0, "magnetic_order": "antiferromagnetic"}, "notes_on_the_results": {"notes": ["By Löwdin's projections in the DFT code, Au's d orbitals hold 9.69 electrons, and dxy + dx²−y² − (dxz + dyz)/2 − dz² is −0.04, with z along the axis of Vzz. These counts move charge from anions to cations, so they compare only between sites with like neighbours, and to about 0.03 electron. A positive imbalance makes Vzz more positive, but uneven p orbitals, which aren't counted, often outweigh it.", "The gradient at Au is less sure than the known error says. Those of linear gold(I) were 11 to 38% too small, and those of square-planar gold(III) up to 1.9 mm/s off, most of all where the measured one is near zero.", "At Gd, Y, Mg1, Mg2 and Ga, a coarser mesh of k-points may change the gradient by up to a quarter, or by 0.04 × 10²¹ V/m² where it is small.", "Where the asymmetry is near 1, Vzz's sign and axis say little."]}, "run_times": {"this_property": ["r²SCAN single point with electric field gradients (18 atoms, 576 k-points, spin-polarised): 7.6 min on 16 vCPUs (Intel Xeon).", "r²SCAN single point with electric field gradients on a coarser k-mesh as a check (18 atoms, 240 k-points, spin-polarised): 1.9 min on 16 vCPUs (Intel Xeon).", "r²SCAN single point (18 atoms, 240 k-points, spin-polarised): 3.0 min on 16 vCPUs (Intel Xeon).", "Together these used 3.3 vCPU-hours."]}}